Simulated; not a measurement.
{"formula": "Y2FeSi4", "space_group": "Amm2", "property": "Bader charges", "method": {"name": "r²SCAN, with Bader's analysis of the density", "program": "our DFT code", "known_error": "In our tests on over 100 crystals, our DFT code's and VASP's mean charges of an element differed by 0.01 e in the median, and by about 0.3 e at most, in perchlorates, where our DFT code's match a calculation with all the electrons."}, "notes": ["Sites are numbered by element in the order of the structure's list, and are given only where an element's atoms differ by 0.05 e or more.", "A Bader charge is not an oxidation state: in a salt it's usually smaller, and in an alloy it also counts how the atoms share the space.", "Our own script averages the atoms' charges, and gives any maximum of the density on a bond between two like atoms of a non-metal or metalloid to those atoms.", "Electrons between the atoms, as in an electride, count as an atom's unless the density has a maximum there.", "The remaining notes are on the crystal's structure and ground state.", "r²SCAN puts the magnetic metals Cr, Fe and Co too low in energy beside many of their compounds, so one that has been made can seem unstable, most of all where that element is among its competing phases.", "r²SCAN can give a metal moments that are too large, or that the real one lacks, and can choose the wrong order."], "structure": {"cell": {"a": 3.947, "b": 4.1, "c": 15.674}, "sites": [["Y", "2a", 0, 0, 0], ["Y", "2b", 0.5, 0, 0.2084], ["Fe", "2a", 0, 0, 0.7963], ["Si", "2a", 0, 0, 0.358], ["Si", "2a", 0, 0, 0.6502], ["Si", "2b", 0.5, 0, 0.5561], ["Si", "2b", 0.5, 0, 0.8613]], "relaxed_in": "r²SCAN", "starting_structure": "a calculated one from the Alexandria database"}, "values": {"mean_charges_e": {"Y": 1.64, "Fe": -0.77, "Si": -0.63}, "charges_of_unlike_sites_e": {"Y1": 1.6, "Y2": 1.69, "Si1": -0.4, "Si2": -0.91, "Si3": -0.97, "Si4": -0.24}, "mean_basin_volumes_Å3": {"Y": 15.0, "Fe": 14.5, "Si": 20.6}}, "ground_state": {"method": "r²SCAN", "program": "our DFT code", "energy_above_hull_meV_per_atom": 71, "magnetic_order": "antiferromagnetic"}, "run_times": {"this_property": ["Our DFT code, r²SCAN single point with Bader charges (14 atoms, 384 k-points, spin-polarised): 77 s on 16 vCPUs (AMD EPYC)."]}}